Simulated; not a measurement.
{"formula": "Sb2Se", "space_group": "C2/m", "property": "Bader charges", "method": {"name": "r²SCAN+rVV10, with Bader's analysis of the density", "program": "our DFT code", "known_error": "In our tests on over 100 crystals, our DFT code's and VASP's mean charges of an element differed by 0.01 e in the median, and by about 0.3 e at most, in perchlorates, where our DFT code's match a calculation with all the electrons."}, "notes": ["Sites are numbered by element in the order of the structure's list, and are given only where an element's atoms differ by 0.05 e or more.", "A Bader charge is not an oxidation state: in a salt it's usually smaller, and in an alloy it also counts how the atoms share the space.", "Our own script averages the atoms' charges, and gives any maximum of the density on a bond between two like atoms of a non-metal or metalloid to those atoms.", "Electrons between the atoms, as in an electride, count as an atom's unless the density has a maximum there.", "The values leave out spin–orbit coupling."], "caution": "The crystal's structure or ground state is in some doubt; see the notes after the results.", "values": {"mean_charges_e": {"Sb": 0.32, "Se": -0.64}, "charges_of_unlike_sites_e": {"Sb1": -0.03, "Sb2": 0.69, "Sb3": 0.31}, "mean_basin_volumes_Å3": {"Sb": 27.7, "Se": 30.4}}, "structure": {"cell": {"a": 13.522, "b": 4.201, "c": 6.1, "beta": 97.49}, "sites": [["Sb", "2a", 0, 0, 0], ["Sb", "2c", 0, 0, 0.5], ["Sb", "4i", 0.3346, 0, 0.0046], ["Se", "4i", 0.3526, 0, 0.4387]], "relaxed_in": "r²SCAN+rVV10", "starting_structure": "a calculated one from the Alexandria database"}, "ground_state": {"method": "r²SCAN+rVV10", "program": "our DFT code", "energy_above_hull_meV_per_atom": 76, "magnetic_order": "none"}, "notes_on_the_results": {"notes": ["The remaining notes are on the crystal's structure and ground state.", "Another structure of this formula, one built by analogy with a form of Sb₂Te, in space group P-3m1, whose strongest bonds, judged by their lengths, form layers, lies 54 meV per atom below the crystal."]}, "run_times": {"this_property": ["Our DFT code, r²SCAN+rVV10 single point with Bader charges (6 atoms, 576 k-points): 15 s on 16 vCPUs (AMD EPYC)."]}}